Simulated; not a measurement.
{"formula": "Cs4EuSn3Se9", "space_group": "R3", "property": "electric field gradients and quadrupole couplings", "method": {"name": "r²SCAN+rVV10", "program": "dft", "known_error": "In our tests on 74 crystals, none a known magnet or with a U, 83 quadrupole couplings lay typically 10% from the measured ones, but small ones can be far off, and in four salts with nearly degenerate d orbitals Fe's Mössbauer splittings were mostly 1.6 to 3 times too large."}, "notes": ["The gradients are for atoms at rest. Vzz is the tensor's principal value of largest size. A coupling is the size of eQVzz/h, for the isotope's tabulated quadrupole moment Q (Stone, IAEA, INDC(NDS)-0833, 2021). A site's number counts its element's sites in the structure's order.", "Spin–orbit coupling is left out, which can move the gradients at and beside Eu and Sn. In our tests it moved some heavy elements' by next to nothing, and Bi's in Bi₂Se₃ by over half.", "We haven't compared a gradient at Eu with measurement, so the known error doesn't cover it.", "The gradients are those of the magnetic state, whose order, uneven filling of the orbitals or slight distortion can give a site a gradient or an asymmetry that the structure's symmetry forbids. Where it makes a site's atoms differ, the largest is given. An NQR line leaves out the hyperfine field of that order, which would split it.", "The remaining notes are on the crystal's structure and ground state.", "r²SCAN can make the volume of a compound of divalent Eu 5% too small.", "r²SCAN puts europium's filled 4f states too high, so the real gap may be much wider than r²SCAN's.", "The ground state's two gaps alone don't show whether spin–orbit coupling has inverted the bands.", "With spin–orbit coupling a gap in r²SCAN+rVV10 is usually too narrow, unless the bands are inverted, so it needn't be nearer the real one than the gap without.", "r²SCAN+rVV10 can choose the wrong magnetic order, or give one to a crystal that really has none."], "caution": "Some of these results are doubtful; see the notes after them.", "values": {"sites": {"Cs1": {"Vzz_1e21_V_per_m2": -6.57, "asymmetry": 0.0, "Vzz_axis": "along c", "isotope": "133Cs", "quadrupole_coupling_size_MHz": 0.545, "highest_NQR_line_MHz": 0.117}, "Cs2": {"Vzz_1e21_V_per_m2": 3.93, "asymmetry": 0.26, "Vzz_axis": "at 57° to its shortest bond (to Se)", "isotope": "133Cs", "quadrupole_coupling_size_MHz": 0.326, "highest_NQR_line_MHz": 0.069}, "Eu": {"Vzz_1e21_V_per_m2": -1.77, "asymmetry": 0.0, "isotope": "151Eu", "quadrupole_coupling_size_MHz": 38.6, "highest_NQR_line_MHz": 11.6}, "Sn": {"Vzz_1e21_V_per_m2": 9.42, "asymmetry": 0.84}, "Se1": {"Vzz_1e21_V_per_m2": -32.2, "asymmetry": 0.4}, "Se2": {"Vzz_1e21_V_per_m2": 35.7, "asymmetry": 0.07}, "Se3": {"Vzz_1e21_V_per_m2": 36.0, "asymmetry": 0.15}}}, "structure": {"cell": {"a": 14.451, "c": 9.72}, "sites": [["Cs", "3a", 0, 0, 0], ["Cs", "9b", 0.0026, 0.4408, 0.3189], ["Eu", "3a", 0, 0, 0.4645], ["Sn", "9b", 0.0163, 0.5742, 0.9165], ["Se", "9b", 0.0309, 0.595, 0.6532], ["Se", "9b", 0.0308, 0.1908, 0.2962], ["Se", "9b", 0.1705, 0.1166, 0.6835]], "relaxed_in": "r²SCAN+rVV10", "starting_structure": "a guess, made by putting other elements into another crystal's structure, and relaxing or resizing it with learned potentials"}, "ground_state": {"method": "r²SCAN+rVV10", "program": "dft", "energy_above_hull_meV_per_atom": 0, "magnetic_order": "ferromagnetic", "kind_of_order_is_decided_in_this_method": false}, "notes_on_the_results": {"notes": ["Where the asymmetry is near 1, Vzz's sign and axis say little.", "The remaining notes are on the crystal's structure and ground state.", "The magnetic order is undecided, since the lowest states are too close to rank with confidence. The spins lie 9.0 Å or more apart and hardly couple, so they would be paramagnetic at all but the lowest temperatures."]}, "run_times": {"this_property": ["r²SCAN+rVV10 single point with electric field gradients (17 atoms, 100 k-points, spin-polarised): 7.2 min on 16 vCPUs (Intel Xeon)."]}}